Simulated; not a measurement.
{"formula": "Ca2PtGa2", "space_group": "C2/m", "property": "orbital make-up of the electronic states", "method": {"name": "r²SCAN, with Löwdin's projections of the states", "program": "our DFT code", "known_error": "In our tests on 61 crystals, our DFT code and VASP agreed within 0.05 eV on a centre and 1 point on a share nine times in ten, but another choice of orbitals often changes a share by 10 to 60% of itself, and typically moves a centre by 0.1 eV, or by 0.3 for an early metal's d and 0.7 for a metal's p."}, "notes": ["Our DFT code projects the states on free atoms' orbitals, made orthogonal by Löwdin's method, and our own script averages over energy, so counts and shares are approximate.", "A shell's centre is the mean energy of the middle 80% of its filled states, over all its element's atoms, and its marks are the means around their 10% and 90% points. Its count includes its share of the bonds, so a formally empty shell has one too.", "Energies are from the Fermi level, and states are counted down to −12 eV, or −17 for Ga 4s and Ga 4p. A shell may have gaps between its marks, so its centre is a mean and needn't be a level. Weight in a distant band can pull a mark far out, and the centre too.", "Densities of states are of both spins, and are converged to about 5%, except beside narrow peaks and in dips. Those at the Fermi level are averaged over about 0.1 eV, so beside a steep edge they take in its tail.", "The rest of the states lies in shells that aren't named, such as most elements' outer s, or in no orbital, as between the atoms. Most metals' empty p shells aren't projected on, so their neighbours' counts and shares take in part of that weight.", "The empty d shell of Ca is projected on for the shares, and not for the counts.", "The d shell of Ca is wide enough to take in part of the neighbours' states, so its weight at the Fermi level can be too high.", "These states are calculated without spin–orbit coupling, which would split Pt 5d."], "values": {"filled_shells": {"Pt 5d": {"electrons_per_atom": 9.1, "centre_eV": -3.45, "lower_mark_eV": -4.7, "upper_mark_eV": -2.2}, "Ga 4s": {"electrons_per_atom": 1.4, "centre_eV": -6.2, "lower_mark_eV": -8.2, "upper_mark_eV": -1.9}, "Ga 4p": {"electrons_per_atom": 2.7, "centre_eV": -2.19, "lower_mark_eV": -5.4, "upper_mark_eV": -0.3}}, "states_at_the_fermi_level_per_eV_per_atom": 0.52, "mean_states_per_eV_per_atom_in_ranges_from_the_fermi_level": {"−1.5 to 0 eV": 0.49, "−0.3 to 0 eV": 0.55, "0 to 0.3 eV": 0.62, "0 to 1.5 eV": 0.46}, "shares_at_the_fermi_level_percent": {"Ga 4p": 53, "Ca 3d": 27, "Pt 5d": 8, "Ga 4s": 3, "the rest": 9}, "states_at_the_fermi_level_per_eV_per_atom_of_its_element": {"Ca 3d": 0.35, "Pt 5d": 0.21, "Ga 4s": 0.036, "Ga 4p": 0.68}}, "structure": {"cell": {"a": 10.686, "b": 4.428, "c": 10.698, "beta": 116.6}, "sites": [["Ca", "4i", 0.0002, 0, 0.1682], ["Ca", "4i", 0.193, 0, 0.6146], ["Pt", "4i", 0.2822, 0, 0.1598], ["Ga", "4i", 0.3335, 0, 0.9417], ["Ga", "4i", 0.4906, 0, 0.6151]], "relaxed_in": "r²SCAN", "starting_structure": "a calculated one from the Alexandria database"}, "ground_state": {"method": "r²SCAN", "program": "our DFT code", "energy_above_hull_meV_per_atom": 39, "magnetic_order": "none"}, "notes_on_the_results": {"notes": ["Within 1.5 eV of the Fermi level the density of states, per eV and atom and averaged over about 0.1 eV, is highest (0.66) at +0.20 eV. It stays above half of that from −1.43 to +1.18 eV. Within 1.5 eV of the Fermi level it is lowest (0.31) at +1.40 eV."]}, "run_times": {"this_property": ["Our DFT code, r²SCAN single point with density of states, 2 runs (10 atoms, 9×9×9 k-mesh, 17×17×17 k-mesh for the density of states): 1.8 to 2.3 min each on 16 vCPUs (AMD EPYC).", "Of these, the runs added for the analysis of the shells (methods run: r²SCAN) used 29 vCPU-minutes.", "Of these, the runs added for the analysis of the Fermi level (methods run: r²SCAN) used 36 vCPU-minutes.", "A calculation may also rest on runs that weren't added for it."]}}